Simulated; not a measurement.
{"material": "amorphous Nb₅₀Ta₅₀ oxide", "nominal_atomic_percent": {"Nb": 14.29, "O": 71.43, "Ta": 14.29}, "how_its_cells_were_made": "The learned potential PET-MAD-S 1.6 cooled 6 melts of about 98 atoms (starting temperature 4000 to 4400 K) at 89 to 98 K/ps, with its pressure corrected to DFT's, to 45% of their starting temperature, and then to 300 K in a few ps. VASP, in r²SCAN+rVV10 without spin, then relaxed each glass's atoms and volume at 0 K. Springs kept the hot anions from pairing. So fast a quench leaves more disorder than a real glass has, and the composition may really crystallise or unmix.", "cell": "Number 1 of 6. One cell's values scatter about the glass's.", "atoms_in_the_cell": {"Nb": 14, "O": 70, "Ta": 14}, "structure": {"method": "A learned potential's quench, last relaxed in r²SCAN+rVV10 by our DFT code.", "cubic_cell_side_angstrom": 11.046, "positions_angstrom": {"Nb": [[7.01, 4.33, 3.25], [8.91, 5.01, 0.4], [0.01, 3.43, 10.0], [4.24, 6.75, 3.0], [0.87, 2.48, 4.96], [7.19, 4.23, 8.71], [5.21, 1.34, 1.69], [2.48, 9.94, 7.56], [10.98, 5.67, 6.71], [3.34, 5.04, 5.7], [2.41, 0.73, 10.36], [3.7, 4.05, 9.12], [6.24, 9.13, 2.98], [3.84, 0.58, 4.75]], "O": [[1.88, 5.75, 6.55], [5.43, 5.37, 9.15], [9.19, 9.48, 6.36], [10.74, 2.11, 8.84], [3.64, 5.92, 1.45], [0.11, 4.79, 8.38], [2.35, 10.15, 0.24], [9.02, 6.55, 1.41], [7.63, 2.82, 7.48], [3.84, 10.74, 9.05], [8.24, 6.61, 10.11], [7.92, 9.4, 3.88], [4.88, 10.21, 4.31], [8.92, 4.07, 9.5], [5.93, 2.95, 2.22], [5.57, 3.03, 8.92], [4.28, 3.98, 10.96], [0.12, 2.45, 3.15], [0.66, 7.27, 8.25], [10.28, 1.02, 5.56], [7.09, 5.35, 7.2], [1.39, 7.63, 10.91], [6.98, 4.58, 10.95], [2.81, 6.7, 4.27], [7.24, 3.09, 4.66], [10.05, 3.16, 0.61], [7.39, 9.66, 10.9], [7.75, 0.48, 5.39], [9.0, 9.05, 9.24], [7.65, 5.66, 4.44], [3.41, 8.44, 8.26], [3.81, 1.14, 2.78], [7.1, 8.18, 1.67], [5.98, 5.71, 2.13], [3.35, 0.17, 6.6], [1.83, 4.12, 9.92], [5.87, 0.71, 7.4], [10.93, 9.58, 4.27], [1.38, 0.12, 8.88], [1.95, 0.99, 4.5], [4.44, 8.43, 2.28], [10.16, 8.85, 0.66], [9.12, 0.37, 8.19], [3.28, 2.13, 9.07], [0.6, 10.09, 7.02], [10.81, 4.17, 5.66], [1.12, 2.04, 6.79], [6.49, 8.16, 8.4], [1.54, 8.3, 2.61], [2.37, 3.72, 4.77], [3.89, 4.03, 7.16], [4.33, 1.12, 0.02], [6.25, 10.93, 2.12], [9.28, 0.59, 2.97], [7.18, 7.97, 6.09], [9.48, 0.63, 0.12], [2.41, 8.95, 5.78], [0.49, 10.89, 1.77], [8.43, 4.15, 2.16], [1.12, 1.86, 0.06], [5.07, 7.29, 10.61], [4.72, 6.55, 6.77], [6.8, 0.94, 9.97], [5.0, 1.94, 5.25], [4.99, 5.2, 4.51], [10.77, 5.41, 10.76], [3.1, 6.0, 9.14], [9.36, 6.69, 7.24], [5.74, 7.58, 4.14], [0.07, 7.01, 5.2]], "Ta": [[8.39, 10.94, 9.91], [1.2, 6.24, 9.61], [5.25, 5.55, 0.31], [0.96, 9.08, 1.05], [6.38, 6.39, 5.66], [9.28, 10.49, 4.6], [8.44, 8.26, 7.53], [10.86, 0.72, 7.4], [8.45, 8.08, 0.2], [5.13, 1.11, 9.03], [6.8, 1.85, 6.05], [10.47, 1.36, 1.74], [4.87, 7.31, 8.66], [1.24, 8.23, 4.55]]}}, "density": {"method": "The volume that VASP's r²SCAN+rVV10 gave after the learned potential's quench.", "known_error": "It was 4% from the measured density (root mean square) in 45 oxide glasses and dense films.", "g_per_cm3": 6.1}, "thermal_conductivity": {"method": "Calculated by the harmonic theory of Allen and Feldman, in r²SCAN+rVV10 without spin, by our plane-wave PAW DFT code. That relaxed the cell's atoms again at its volume, to 0.003 eV/Å, and found its force constants by perturbation theory, at 500 eV and Γ. They were interpolated to 4×4×4 wavevectors, with the long-ranged forces of the Born charges. A mode's diffusivity sums its couplings to the others by the heat flux, and we gave that sum's delta function a Gaussian's standard deviation of 1.1 meV, which is four spacings of the lower half of the modes. The modes have Bose–Einstein statistics, and the structure is frozen at every temperature. Anharmonicity, the long free paths of sound waves, any electrons' heat and a film's interfaces are left out.", "known_error": "It usually reads low, and it failed its check on films. For about 55 bulk oxide glasses at room temperature, it gave a median 0.8 of the measured value, and 0.65 to 1.1 for eight in ten. About a quarter of those were measured as diffusivities, which we multiplied by our own heat capacities. For 19 oxide and nitride films the median was 0.8 too, but that range was 0.5 to 1.6, and it predicted the changes between one laboratory's films no better than assuming none. In–Zn and In–Ga–Zn oxides read 0.45 to 0.75, and no oxide of Hf or Zr could be checked. Other temperatures are nearly unchecked, and the cold values can be much lower still, as Si₃N₄'s was at 100 K.", "at_300_k_w_per_m_k": 0.744, "along_x_y_and_z_at_300_k_w_per_m_k": [0.702, 0.753, 0.778], "by_temperature_w_per_m_k": {"100 K": 0.379, "150 K": 0.521, "200 K": 0.62, "250 K": 0.692, "300 K": 0.744, "400 K": 0.813, "500 K": 0.853, "600 K": 0.878}}, "dielectric_response": {"method": "Perturbation theory in r²SCAN+rVV10 by our DFT code, on a shifted 2×2×2 mesh, with the ions' part from the harmonic modes at Γ. One soft mode can dominate that part in a cell.", "known_error": "These weren't themselves checked against measurements. In 356 oxide cells both constants were a median 2% above those of a method in VASP, whose static constant erred by about 25% against measured oxides. That one was 1.6 to 1.8 times too high for five of nine films with much La or Zr, and only 0.4 to 0.6 of the four highest measured constants, those of Nb₂O₅, SrTa₂O₆, LaLuO₃ and a bismuth borate.", "electronic_dielectric_constant": 4.64, "static_dielectric_constant": 24.1, "mean_born_charges_e": {"Nb": 6.35, "O": -2.54, "Ta": 6.35}}, "run_times": ["r²SCAN+rVV10 relaxation, perturbation theory with a field and Allen–Feldman sums in our DFT code (98 atoms): 569 s on 16 vCPUs (AMD EPYC)."]}